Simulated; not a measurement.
{"formula": "Sr2CrMoO6", "space_group": "P2_1/c", "property": "refractive index and optical absorption", "method": {"name": "r²SCAN+U by independent particles, moved to HSE06's gap, without excitons, local fields, phonons or spin–orbit coupling", "program": "dft", "known_error": "We have no test on magnets, and in our tests on 54 other crystals with direct gaps over 1.2 eV, it missed the refractive index measured below the gap by 3% on average."}, "notes": ["In a magnet one shift for all transitions is crude, and those within an ion's own shell, which colour many such crystals, are missing.", "The onsets share the error of HSE06's gap. In our tests on 44 magnetic insulators of 3d metals, HSE06 missed the measured gap, mostly an edge of absorption, by 0.7 eV on average, and was usually too wide.", "Coordinates of k are in the reciprocal axes of the conventional cell.", "The remaining notes are on the crystal's structure and ground state.", "The gap in r²SCAN+U may be too narrow, but a U on Mo or W can also open a gap in a crystal that is really a metal.", "r²SCAN+U can choose the wrong magnetic order, or give one to a crystal that really has none."], "caution": "Some of these results are doubtful; see the notes after them.", "values": {"refractive_index_at_long_wavelengths": 2.52, "electronic_permittivity": 6.35, "refractive_index_at_589_nm": 1.93, "refractive_index_at_589_nm_by_polarisation": {"perpendicular to the ab plane": 1.57, "along a": 2.08, "along b": 2.1}, "birefringence_at_long_wavelengths": 0.089, "birefringence_at_589_nm": 0.528, "abbe_number": null, "onset_of_direct_absorption_at_1_per_μm_eV": 1.54, "onset_above_band_gap_eV": 0.69, "onset_of_direct_absorption_at_10_per_μm_eV": 1.63, "direct_absorption_at_589_nm_per_μm": 3.3, "efficiency_of_an_ideal_solar_cell_0.5_μm_thick_by_direct_absorption_percent": 14.2}, "structure": {"cell": {"a": 5.544, "b": 5.517, "c": 9.651, "beta": 125.2}, "sites": [["Sr", "4e", 0.2497, 0.0035, 0.7492], ["Cr", "2a", 0, 0, 0], ["Mo", "2d", 0.5, 0, 0.5], ["O", "4e", 0.2148, -0.0007, 0.2489], ["O", "4e", 0.2605, 0.7457, 0.0186], ["O", "4e", 0.2779, 0.2494, 0.0161]], "relaxed_in": "r²SCAN+U (U = 1 eV on Cr and 2.7 eV on Mo)", "starting_structure": "a calculated one from the Alexandria database"}, "ground_state": {"method": "r²SCAN+U", "program": "dft", "energy_above_hull_meV_per_atom": 0, "magnetic_order": "ferrimagnetic"}, "notes_on_the_results": {"notes": ["Every transition is moved up by 0.28 eV, which makes the least direct gap 0.93 eV, as in HSE06. The band gap in HSE06 is 0.85 eV, and without phonons nothing is absorbed between the two.", "The transition across r²SCAN+U's least direct gap, at a point near k = (0.03, 0.02, −0.51), is weak: its Kane energy 2|p|²/m is 0.02 eV, as a mean over polarisations. Several states lie at each end, and the Kane energy is summed over those at one end. The first transition at that point whose mean Kane energy is 1 eV or more lies 0.72 eV higher.", "Direct absorption that is under 1 per μm, but can still matter in a thick piece, begins at the least direct gap of 0.93 eV.", "Some polarisation reaches 1 per μm at 1.49 eV, and at 1.59 eV all of them do, a spread of 0.11 eV. The first polarisation lies at 59° from c and the last at 3° from a, 69° apart.", "Up to 8 eV, the mean ε₂, smoothed by 0.1 eV, has 5 peaks, of which the lowest in energy and the most prominent are 7.1 at 1.7 eV, 3.3 at 3.3 eV, 5.7 at 4.3 eV and 4.8 at 6.1 eV.", "Light of 589 nm lies above the direct gap, so the index there is the real part of a complex one, which we haven't tested and which can change fast with the wavelength. The mean index rises by 0.7796 from 656 to 486 nm, for an Abbe number of 1.2, which doesn't count, since the crystal absorbs at or near those wavelengths.", "Sunlight (AM1.5G) offers 52.2 mA/cm² above the band gap of 0.85 eV, of which a film 500 nm thick on a mirror, with no reflection at its front, absorbs 28.0 by direct transitions. With only the radiative loss of a perfect absorber with that gap, a film's efficiency would be 14.2%.", "HSE06 can hold up moments and open a false gap in a compound of a 4d or 5d metal that is really a metal, as many ruthenates and molybdates are."]}, "run_times": {"this_property": ["HSE06 single point with band energies, 2 runs (20 atoms, 32 k-points, bands at 3 k-points, spin-polarised): 66 to 72 s each on 16 vCPUs (AMD EPYC).", "PBEsol+U single point, 2 runs (20 atoms, 12 k-points, spin-polarised): 7 to 10 s each on 4 vCPUs (AMD EPYC).", "PBEsol+U search for the lowest filling of the orbitals (20 atoms, 12 k-points, spin-polarised, light settings): 71 s on 4 vCPUs (AMD EPYC).", "r²SCAN+U single point with independent-particle optics (20 atoms, 150 k-points, 75-point k-mesh for the optics, 181 bands, k·p interpolation between the k-points, spin-polarised): 59 s on 16 vCPUs (AMD EPYC).", "r²SCAN+U single point with independent-particle optics (20 atoms, 150 k-points, 1 k-point for the optics, 66 empty bands, spin-polarised): 57 s on 16 vCPUs (AMD EPYC).", "Together these used 74 vCPU-minutes."]}}